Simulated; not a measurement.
{"fragment": "MoCp2Cl2", "formula": "MoC10H10Cl2", "covered_by": "CO*, 16 in the cell, or 9.1 a nm²", "abbreviations": {"Cp": "cyclopentadienyl, C5H5"}, "face": "Mo(110)", "about": "Part of a network of reactions for the thermal atomic layer deposition of Mo on itself. The slab was cut from the crystal at rev-vdW-DF2's lattice (a = 3.149 Å), and is 6.7 Å thick, with its lowest 50% of atoms held. In rev-vdW-DF2's tests of this slab with Cl, CO and an adatom, a finer k-mesh than the energies' moved an energy of adsorption by up to 0.03 eV (1.5%), a wider cell (where the site was the same) by 0.02 eV (0.8%), and more held layers by 0.02 eV (0.9%), where the percentages are of those energies' mean size. ", "method": "Plane-wave PAW DFT in our DFT code. rev-vdW-DF2 made the structures and vibrations, from starts that learned potentials proposed, and r²SCAN+rVV10, optB88-vdW and RPBE are single points on those structures. optB88-vdW is close kin to rev-vdW-DF2, so their agreement shows little. RPBE has no dispersion, so it binds large fragments too weakly, to the slab and to each other. A star marks what is adsorbed. Energies are electronic, with no zero-point energy unless they say so. PET-MAD ran with D3 dispersion. The slab is Mo100, with its lowest 50 atoms held, in a cell of 1.75 nm² by 27.5 Å, with a dipole correction. Its k-mesh is 2×2 shifted for structures and 3×3 for energies, which are extrapolated from a Gaussian smearing of 0.2 eV. Each energy had a search for lower electronic states. rev-vdW-DF2's also tested for a magnet, and the other methods have spin only where it found one. In a bond or a structure the slab's atoms are marked (s) and the layer's (l), and z is from the slab's highest atom under the layer alone. Atoms count as bonded within 1.22 times the sum of their covalent radii plus 0.1 Å, and hollows of different stacking aren't told apart. Wavenumbers are with the slab held still, so by the reduced mass the stretch of a bond to one of its atoms is too low, by up to about half where that atom is much the lighter. The layer is held still too, so the stretch of a heavy atom's bond to one of its light atoms can be several times too low. The layer's copies are spectators, and whatever the equation names is added to them. Every structure has that same count, which stay whole on the slab but are arranged anew, and its energy is taken against the layer alone, as its own search arranged it, which needn't be the lowest way. What is added can squeeze the spectators into the rest of a small cell, which can cost more than on a wide face at this coverage. Only a metal atom that is added, bare or in a complex, may bond to spectators, and not if one of its ligands is their like. Any other bond to one counts as another species, and so as another step. Whether such a layer would form, or last at a process's temperature, isn't tested here.", "the_layer_alone_in_rev-vdW-DF2": {"copies_by_their_bonds": {"C to 1 Mo": 5, "C to 3 Mo": 4, "C to 2 Mo": 3, "C to 2 Mo; O to 1 Mo": 2, "C to 3 Mo; O to 1 Mo": 1, "C to 4 Mo; O to 2 Mo": 1}}, "known_errors": ["Against 9 binding energies of H, O and small molecules on Ru, Rh and Ir, derived from measurements, the mean absolute error was 0.33 eV (29% of the mean size) in rev-vdW-DF2, 0.49 (43%) in r²SCAN+rVV10, 0.33 (29%) in optB88-vdW and 0.29 (25%) in RPBE. In rev-vdW-DF2, all of them were too strong. RPBE's error is mostly that of NH₃ and two alkanes, which it binds too weakly or not at all. In rev-vdW-DF2, 7 differences between them of over 0.2 eV (0.61 on average) were 25% off, and 100% had the right sign. So rev-vdW-DF2 missed our pass mark (0.2 eV and 25%, with differences under 50% off and 85% right in sign). Trends between faces are barely tested. No measured case had a halogen, a precursor or a large ligand, or was on Mo or a compound.", "In all 26 whole reactions that were checked against tabulated enthalpies (of metal halides, carbonyls and RuO₄), all four methods put the way from the gaseous precursor to the film too far uphill, by a mean 1.6 to 1.9 eV a molecule (47% to 57% of the mean size). Their spread doesn't show this error, and how it's shared among the steps is unknown.", "That check is of clean faces. Among spectators only two values were checked, water's binding among O on Ru and CO's barrier to burning among O on Rh (with 0.44 of a layer, against the measured 0.5), and the mean absolute error was 0.18 eV (20% of the mean size) in rev-vdW-DF2, 0.33 (37%) in r²SCAN+rVV10, 0.18 (21%) in optB88-vdW and 0.27 (30%) in RPBE. These are too few for a pass.", "A lower arrangement may exist. A fragment that is no step's reactant has seldom had such a start.", "Of 161 random states and tops on covered faces, a search twice as long from another seed found one lower by over 0.1 eV for 29 (18%), by 1.12 eV at most, and only a higher one for 25. It found one for 1 of the 2 that had none.", "In 14 random cases with no spin in the narrower cells, VASP's r²SCAN+rVV10 gave the saddles' heights over their two ends within 0.008 eV of this program's on average (1.0% of their mean size), and 0.04 eV at worst."], "search": "The learned potential PET-MAD relaxed 56 starts, and then 32 changes to the lowest. The starts brought the free molecule down onto the layer or into a hole in it, or took its poses from the clean face, so a lower form may lie behind a barrier. One more had DFT's state on the clean face, held while the spectators settled. Another learned potential relaxed the lowest again. DFT relaxed 9 of the proposed structures. The given state is from one that was taken from the path of a step.", "reaction": "MoCp2Cl2(g) → MoCp2Cl2*", "its_energy_eV": {"covered": {"rev-vdW-DF2": -2.66, "r²SCAN+rVV10": -2.97, "optB88-vdW": -2.87, "RPBE": 0.01, "range": "2.98 eV, 140% of their mean size (0.31 eV without RPBE)", "signs": "too near zero to tell"}, "clean": {"rev-vdW-DF2": -3.28, "r²SCAN+rVV10": -3.61, "optB88-vdW": -3.09, "RPBE": -0.93}}, "rise_from_the_clean_face_eV": {"rev-vdW-DF2": 0.61, "r²SCAN+rVV10": 0.63, "optB88-vdW": 0.22, "RPBE": 0.93, "range": "0.71 eV, 119% of their mean size (0.41 eV without RPBE)", "signs": "agree"}, "in_rev-vdW-DF2": {"bonded": "Cl to 1 Mo (×2)", "bonded_on_the_clean_face": "Mo to 1 Mo; C to 2 Mo (×2); C to 1 Mo (×3); H to 1 Mo; Cl to 2 Mo; Cl to 1 Mo", "bonds_to_the_slab_Å": {"Cl22–Mo(s)": [2.49], "Cl23–Mo(s)": [2.47]}, "own_bonds_Å": {"Mo1–C2": 2.35, "Mo1–C4": 2.37, "C2–C4": 1.41, "Mo1–C6": 2.34, "C4–C6": 1.44, "Mo1–C8": 2.29, "C6–C8": 1.41, "Mo1–C10": 2.23, "C2–C10": 1.43, "C8–C10": 1.44, "Mo1–C12": 2.3, "Mo1–C14": 2.4, "C12–C14": 1.42, "Mo1–C16": 2.38, "C14–C16": 1.41, "Mo1–C18": 2.28, "C16–C18": 1.43, "Mo1–C20": 2.25, "C12–C20": 1.44, "C18–C20": 1.44, "Mo1–Cl22": 2.51, "Mo1–Cl23": 2.51}, "bader_charge_e": 0.29, "bader_charges_e": {"Mo1": 1.43, "C2": -0.07, "C4": -0.09, "C6": -0.1, "C8": -0.1, "C10": -0.13, "C12": -0.14, "C14": -0.08, "C16": -0.09, "C18": -0.14, "C20": -0.12, "Cl22": -0.54, "Cl23": -0.55}, "work_function_eV": {"the_layer_alone": 6.41, "with_it": 4.45}, "wavenumbers_cm-1": "46 48 52 57 71 97 111 127 161 174 204 210 213 256 268 315 331 337 370 385 396 570 580 583 587 788 801 810 816 824 825 829 845 851 895 912 923 935 964 983 989 998 1013 1051 1053 1059 1068 1108 1124 1240 1249 1337 1344 1355 1379 1406 1413 1416 1437 2976 3138 3145 3148 3150 3153 3159 3162 3165 3169", "to_the_nearest_spectators_Å": ["H17–O(l) 2.35", "H9–O(l) 2.43", "H17–O(l) 2.44"], "structure_Å": "Mo1 0.00 0.00 4.18; C2 -2.28 0.36 3.78; H3 -2.91 -0.39 3.31; C4 -2.09 0.53 5.17; H5 -2.55 -0.09 5.94; C6 -1.19 1.62 5.38; H7 -0.86 2.01 6.34; C8 -0.80 2.14 4.12; H9 -0.16 3.00 3.92; C10 -1.45 1.32 3.13; H11 -1.37 1.50 2.05; C12 1.61 0.18 5.82; H13 2.04 1.13 6.11; C14 2.17 -0.74 4.89; H15 3.06 -0.57 4.29; C16 1.33 -1.88 4.81; H17 1.48 -2.73 4.15; C18 0.22 -1.70 5.69; H19 -0.56 -2.42 5.89; C20 0.42 -0.44 6.35; H21 -0.19 -0.05 7.16; Cl22 1.53 0.94 2.42; Cl23 -0.52 -1.69 2.40; Mo(s) 1.38 0.97 -0.07; Mo(s) -0.41 -1.60 -0.07; O(l) 3.31 -2.32 2.73; O(l) 0.82 4.15 2.02; O(l) 1.44 -4.77 2.82"}, "notes": ["MoCp2Cl2* is bound differently on the clean face (Mo to 1 Mo; C to 2 Mo (×2); C to 1 Mo (×3); H to 1 Mo; Cl to 2 Mo; Cl to 1 Mo), so the two faces' values are of unlike states."], "doubts": ["Some of these results are doubtful; see the notes after them."], "notes_on_the_results": {"doubts": ["In rev-vdW-DF2 1 of 9 starts of MoCp2Cl2* didn't stay as they were. The lowest of those became MoH(cyclo[CCHCHCHCH])CpCl2*, 0.60 eV above the given state, which may be short-lived.", "In rev-vdW-DF2 1 of 5 starts of MoCp2Cl2* on the clean face didn't stay as they were. The lowest of those became Mo(cyclo[CCHCHCHCH])CpCl* + Cl* + H*, 3.15 eV below the given state, which may be short-lived.", "On PET-MAD 28 of 64 starts of MoCp2Cl2* on the clean face broke up, so it may split as it lands. Its state is only the lowest that stayed whole."]}, "run_times": ["a search for a fragment's layers with the learned potential PET-MAD (166 atoms): 9,360 s on 16 vCPUs (AMD EPYC).", "anneals by molecular dynamics, and relaxations with a learned potential, and not DFT (132 atoms): 78 s on one shared H100.", "relaxations with a learned potential, and not DFT, 2 runs (132 to 155 atoms): 2 s each on one shared H100.", "rev-vdW-DF2 relaxation of a slab in our DFT code, 13 runs (132 to 155 atoms): 332 to 3,536 s each on 16 vCPUs (AMD EPYC, AMD EPYC 9755, Intel Xeon).", "rev-vdW-DF2 single point on a slab in our DFT code, with a search for lower electronic states, 2 runs (132 atoms): 164 to 453 s each on 16 vCPUs (AMD EPYC, Intel Xeon).", "a search for a fragment's poses with the learned potential PET-MAD (123 atoms): 696 s on 16 vCPUs (AMD EPYC).", "a search for a fragment's poses among spectators with the learned potential PET-MAD (155 atoms): 1,063 s on 16 vCPUs (Intel Xeon).", "a search for spectators' places around a held fragment with the learned potential PET-MAD (155 atoms): 303 s on 16 vCPUs (Intel Xeon).", "a run of our DFT code that needed more memory, 2 runs (132 to 155 atoms): 203 to 753 s each on 16 vCPUs (AMD EPYC, AMD EPYC 9755).", "rev-vdW-DF2 single point on a slab in our DFT code, with a search for lower electronic states, 2 runs (132 to 155 atoms): 882 to 1,333 s each on 32 vCPUs (AMD EPYC 9755, Intel Xeon).", "r²SCAN+rVV10 single point on a slab in our DFT code, with a search for lower electronic states, 2 runs (132 to 155 atoms): 353 to 829 s each on 16 vCPUs (AMD EPYC, AMD EPYC 9755).", "optB88-vdW single point on a slab in our DFT code, with a search for lower electronic states, 2 runs (132 to 155 atoms): 203 to 450 s each on 16 vCPUs (AMD EPYC 9755, Intel Xeon).", "RPBE single point on a slab in our DFT code, with a search for lower electronic states, 2 runs (132 to 155 atoms): 252 to 350 s each on 16 vCPUs (AMD EPYC 9755, Intel Xeon).", "rev-vdW-DF2 force constants of an adsorbate by finite differences in our DFT code, 4 runs (155 atoms): 3,099 to 4,270 s each on 16 vCPUs (AMD EPYC 9755)."]}